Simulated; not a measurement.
{"series": "Al(CH2CHCH2)(CH3)* → Al(CH2CHCH2)* + CH3*, on the clean faces of conductors", "what_changes": "the face", "about": "These values are gathered from the members' own records, and the series may have further members that aren't given here. A pair of members is compared in the methods that have both. The methods disagree on it if two put it in opposite orders, each by more than any stated margin, and it's otherwise too close to tell if one is within that margin. Signs are counted likewise. A percentage is null where the mean size is within the margin. Agreement between methods doesn't show that they're right.", "quantities": [{"quantity": "the reaction's energy, in eV", "methods_and_checks": ["Plane-wave PAW DFT. rev-vdW-DF2 made the structures and vibrations, from starts that learned potentials proposed, and r²SCAN+rVV10, optB88-vdW and RPBE are single points on those structures. optB88-vdW is close kin to rev-vdW-DF2, so their agreement shows little, and RPBE has no dispersion, so it binds large fragments too weakly. A star marks what is adsorbed. Each fragment is alone in its cell on a clean face, where a film that grows is crowded and rough. Energies are electronic, with no zero-point energy unless they say so. Against 9 binding energies of H, O and small molecules on Ru, Rh and Ir, derived from measurements, the mean absolute error was 0.33 eV (29% of the mean size) in rev-vdW-DF2, 0.49 (43%) in r²SCAN+rVV10, 0.33 (29%) in optB88-vdW and 0.29 (25%) in RPBE. In rev-vdW-DF2, all of them were too strong. RPBE's error is mostly that of NH₃ and two alkanes, which it binds too weakly or not at all. In rev-vdW-DF2, 7 differences between them of over 0.2 eV (0.61 on average) were 25% off, and 100% had the right sign. So rev-vdW-DF2 missed our pass mark (0.2 eV and 25%, with differences under 50% off and 85% right in sign). Trends between faces are barely tested. No measured case had a halogen, a precursor or a large ligand, or was on Mo or a compound. In all 26 whole reactions that were checked against tabulated enthalpies (of metal halides, carbonyls and RuO₄), all four methods put the way from the gaseous precursor to the film too far uphill, by a mean 1.6 to 1.9 eV a molecule (47% to 57% of the mean size). Their spread doesn't show this error, and how it's shared among the steps is unknown."], "members": [{"member": "CoAl(110)", "rev-vdW-DF2": 0.14, "r²SCAN+rVV10": -0.02, "optB88-vdW": 0.28, "RPBE": 0.41}, {"member": "IrAl(110)", "rev-vdW-DF2": 0.45, "r²SCAN+rVV10": 0.52, "optB88-vdW": 0.47, "RPBE": 0.56}, {"member": "NiAl(100)", "rev-vdW-DF2": -0.45, "r²SCAN+rVV10": -0.62, "optB88-vdW": -0.38, "RPBE": -0.25}, {"member": "NiAl(110)", "rev-vdW-DF2": 0.51, "r²SCAN+rVV10": 0.37, "optB88-vdW": 0.61, "RPBE": 0.53}, {"member": "Ni₂Al₃(10-11)", "rev-vdW-DF2": -0.2, "r²SCAN+rVV10": -0.11, "optB88-vdW": -0.23, "RPBE": -0.26}, {"member": "RhAl(110)", "rev-vdW-DF2": 0.45, "r²SCAN+rVV10": 0.44, "optB88-vdW": 0.43, "RPBE": 0.31}], "agreement": {"margin": 0.05, "all methods but RPBE": {"on_each_member's_sign": {"agree": 5, "disagree": 0, "too_close_to_tell": 1}, "on_each_pair's_order": {"agree": 12, "disagree": 2, "too_close_to_tell": 1}}, "all methods": {"on_each_member's_sign": {"agree": 5, "disagree": 0, "too_close_to_tell": 1}, "on_each_pair's_order": {"agree": 10, "disagree": 3, "too_close_to_tell": 2}}, "r²SCAN+rVV10 against rev-vdW-DF2": {"on_each_member's_sign": {"agree": 5, "disagree": 0, "too_close_to_tell": 1}, "on_each_pair's_order": {"agree": 12, "disagree": 2, "too_close_to_tell": 1}, "mean_difference": -0.0533, "mean_absolute_difference_as_percent_of_the_mean_size": 29.1, "mean_absolute_difference_in_changes_between_members_as_percent_of_their_mean_size": 30.0}, "optB88-vdW against rev-vdW-DF2": {"on_each_member's_sign": {"agree": 6, "disagree": 0}, "on_each_pair's_order": {"agree": 14, "disagree": 0, "too_close_to_tell": 1}, "mean_difference": 0.0467, "mean_absolute_difference_as_percent_of_the_mean_size": 17.3, "mean_absolute_difference_in_changes_between_members_as_percent_of_their_mean_size": 17.8}, "RPBE against rev-vdW-DF2": {"on_each_member's_sign": {"agree": 6, "disagree": 0}, "on_each_pair's_order": {"agree": 11, "disagree": 1, "too_close_to_tell": 3}, "mean_difference": 0.0667, "mean_absolute_difference_as_percent_of_the_mean_size": 36.4, "mean_absolute_difference_in_changes_between_members_as_percent_of_their_mean_size": 41.4}}}, {"quantity": "the barrier, as the rise from the reactants to the highest of them, the top and the products, in eV", "methods_and_checks": ["Plane-wave PAW DFT. rev-vdW-DF2 made the structures and vibrations, from starts that learned potentials proposed, and r²SCAN+rVV10, optB88-vdW and RPBE are single points on those structures. optB88-vdW is close kin to rev-vdW-DF2, so their agreement shows little, and RPBE has no dispersion, so it binds large fragments too weakly. A star marks what is adsorbed. Each fragment is alone in its cell on a clean face, where a film that grows is crowded and rough. Energies are electronic, with no zero-point energy unless they say so. Against 15 barriers of small molecules on Ru, Rh, Ir and NiAl, derived from measurements (three are those of functionals that match molecular beams, one of them RPBE), the mean absolute error was 0.41 eV (46% of the mean size) in rev-vdW-DF2, 0.50 (55%) in r²SCAN+rVV10, 0.35 (39%) in optB88-vdW and 0.16 (18%) in RPBE. On average rev-vdW-DF2 put the 7 from the gas 0.56 eV (77%) too low, the 5 splittings on the surface 0.29 eV (31%) too low and the 3 recombinations 0.28 eV (22%) too high. In rev-vdW-DF2, 29 differences between them of over 0.2 eV (0.87 on average) were 58% off, and 86% had the right sign. So rev-vdW-DF2 missed our pass mark (0.2 eV and 25%, with differences under 50% off and 85% right in sign). RPBE met it. Trends between faces are barely tested. No measured case had a halogen, a precursor or a large ligand, or was on Mo or a silicide. In all 26 whole reactions that were checked against tabulated enthalpies (of metal halides, carbonyls and RuO₄), all four methods put the way from the gaseous precursor to the film too far uphill, by a mean 1.6 to 1.9 eV a molecule (47% to 57% of the mean size). Their spread doesn't show this error, and how it's shared among the steps is unknown."], "members": [{"member": "CoAl(110)", "rev-vdW-DF2": 0.85, "r²SCAN+rVV10": 0.77, "optB88-vdW": 0.91, "RPBE": 1.13}, {"member": "IrAl(110)", "note": "On a rigid slab the saddle has no imaginary mode, so its lowest one is left out of the rates.", "rev-vdW-DF2": 0.93, "r²SCAN+rVV10": 1.06, "optB88-vdW": 0.93, "RPBE": 1.08}, {"member": "NiAl(100)", "rev-vdW-DF2": 0.39, "r²SCAN+rVV10": 0.23, "optB88-vdW": 0.49, "RPBE": 0.51}, {"member": "NiAl(110)", "rev-vdW-DF2": 0.67, "r²SCAN+rVV10": 0.65, "optB88-vdW": 0.7, "RPBE": 0.68}, {"member": "Ni₂Al₃(10-11)", "rev-vdW-DF2": 0.66, "r²SCAN+rVV10": 0.85, "optB88-vdW": 0.62, "RPBE": 0.73}, {"member": "RhAl(110)", "rev-vdW-DF2": 0.98, "r²SCAN+rVV10": 1.05, "optB88-vdW": 0.87, "RPBE": 0.79}], "agreement": {"margin": 0.05, "all methods but RPBE": {"on_each_member's_sign": {"agree": 6, "disagree": 0}, "on_each_pair's_order": {"agree": 10, "disagree": 2, "too_close_to_tell": 3}}, "all methods": {"on_each_member's_sign": {"agree": 6, "disagree": 0}, "on_each_pair's_order": {"agree": 10, "disagree": 3, "too_close_to_tell": 2}}, "r²SCAN+rVV10 against rev-vdW-DF2": {"on_each_member's_sign": {"agree": 6, "disagree": 0}, "on_each_pair's_order": {"agree": 12, "disagree": 1, "too_close_to_tell": 2}, "mean_difference": 0.0217, "mean_absolute_difference_as_percent_of_the_mean_size": 14.5, "mean_absolute_difference_in_changes_between_members_as_percent_of_their_mean_size": 62.7}, "optB88-vdW against rev-vdW-DF2": {"on_each_member's_sign": {"agree": 6, "disagree": 0}, "on_each_pair's_order": {"agree": 11, "disagree": 0, "too_close_to_tell": 4}, "mean_difference": 0.00667, "mean_absolute_difference_as_percent_of_the_mean_size": 7.6, "mean_absolute_difference_in_changes_between_members_as_percent_of_their_mean_size": 35.0}, "RPBE against rev-vdW-DF2": {"on_each_member's_sign": {"agree": 6, "disagree": 0}, "on_each_pair's_order": {"agree": 11, "disagree": 1, "too_close_to_tell": 3}, "mean_difference": 0.0733, "mean_absolute_difference_as_percent_of_the_mean_size": 18.3, "mean_absolute_difference_in_changes_between_members_as_percent_of_their_mean_size": 71.6}}}]}